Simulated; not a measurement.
{"formula": "W5B21", "space_group": "P6_3/m", "property": "relaxed structure and ground state", "method": {"name": "B3LYP", "program": "dft", "in_general": "The crystal is relaxed with density functional theory in a plane-wave PAW code, using B3LYP, a hybrid functional that was fitted to molecules, with a fifth of exact exchange, with spin. DFT starts from a learned potential's guess (PET-MAD or PET-OMat) where that lies near the starting structure, and from the starting structure too where the guess goes far. A few collinear magnetic orders are tried wherever a moment survives, and the relaxation keeps the starting symmetry unless such an order lowers it. All this is at 0 K, for perfectly ordered crystals, without zero-point energy, spin–orbit coupling, a Hubbard U or long-range dispersion forces. Here r²SCAN relaxes each crystal first and searches its magnetic orders. B3LYP then relaxes it again on a coarser k-mesh, and its energy is corrected to the usual mesh by the change that r²SCAN shows between the two. In HSE06, where we tested it, that leaves an error of about 2 meV per atom in an insulator, and up to 20 in a metal. Where both functionals give a crystal no moments and a gap of over 0.15 eV, and r²SCAN shows that the coarser mesh displaces its structure, that is corrected in the same way.", "caveats": ["The compound usually called WB₄ is really about WB₄.₂, with triangles of B in place of a third of the W on one site, at random. This is an ordered model of it. Stoichiometric WB₄, made under high pressure, is calculated apart."]}, "notes": ["B3LYP began from r²SCAN's result, and ran on a coarser k-mesh. Its energy is corrected to the usual mesh by the change that r²SCAN shows between the two, which in a metal leaves it uncertain by 5 to 20 meV per atom."], "values": {"volume_Å3_per_atom": 8.61, "density_g_per_cm3": 8.5, "formation_energy_eV_per_atom": -0.185, "band_gap_eV": 0.0, "magnetic_order": "none"}, "structure": {"cell": {"a": 8.979, "c": 6.413}, "sites": [["W", "2a", 0, 0, 0.25], ["W", "2c", "1/3", "2/3", 0.25], ["W", "6h", -0.0005, 0.336, 0.25], ["B", "6h", 0.5481, 0.3373, 0.25], ["B", "12i", 0.1106, 0.2221, 0.0015], ["B", "12i", 0.1109, 0.5537, -0.0067], ["B", "12i", 0.2196, 0.4438, -0.0056]], "relaxed_in": "B3LYP", "starting_structure": "a guess, made by ordering the partly filled sites of the structure that Lech et al. measured in 2015", "before_relaxation": {"space_group": "P6_3/m", "cell": {"a": 9.008, "c": 6.336}, "sites": [["W", "2a", 0, 0, 0.25], ["W", "2c", "1/3", "2/3", 0.25], ["W", "6h", 0, 0.3333, 0.25], ["B", "6h", 0.5479, 0.3333, 0.25], ["B", "12i", 0.1106, 0.2211, 0], ["B", "12i", 0.1122, 0.5561, 0], ["B", "12i", 0.2228, 0.4455, 0]]}}, "notes_on_the_results": {"notes": ["Relaxed W₅B₂₁: space group P6_3/m, 52 atoms in the primitive cell, 8.61 Å³ per atom, 8.50 g/cm³", "Neighbours: W1 has 12 B (6 at 2.35 and 6 at 2.36 Å) and 3 W at 3.02 Å. W2 has 12 B at 2.39 Å and 3 W at 2.98 Å. W3 has 14 B at 2.32 to 2.65 Å and 2 W at 2.98 and 3.02 Å. B1 has 6 B (2 at 1.81, 2 at 1.85 and 2 at 1.88 Å) and 2 W at 2.57 and 2.65 Å. B2 has 3 B (1 at 1.72 and 2 at 1.73 Å) and 4 W at 2.35 to 2.38 Å. B3 and B4 have 4 B at 1.70 to 1.85 Å and 3 W at 2.32 to 2.39 Å.", "Formation energy: −0.185 eV per atom, from bcc W (space group Im-3m) and α-rhombohedral B (space group R-3m).", "Magnetism: no moments. No lower state with moments came from a search in r²SCAN, or from a start with high spins in B3LYP.", "r²SCAN had relaxed the crystal to 8.50 Å³ per atom.", "Band gap (B3LYP): none, so it is a metal."]}, "run_times": {"this_calculation": ["The learned potential PET-MAD, first guess at the structure, which DFT may not use (52 atoms): 17 s on 4 vCPUs (Intel Xeon).", "r²SCAN single point, 3 runs (52 atoms): from 12 s (36 k-points, spin-polarised) to 27 s (288 k-points) on 16 vCPUs (AMD EPYC), summing to 57 s.", "r²SCAN single point (52 atoms, 36 k-points): 17 s on 4 vCPUs (AMD EPYC).", "r²SCAN relaxation (52 atoms, 150 k-points, 6 steps): 17 s on 16 vCPUs (AMD EPYC).", "B3LYP single point (52 atoms, 36 k-points): 7.7 min on 16 vCPUs (Intel Xeon).", "B3LYP single point, 2 runs (52 atoms, 36 k-points, spin-polarised): 3.7 to 7.2 min each on 32 vCPUs (AMD EPYC).", "B3LYP relaxation (52 atoms, 36 k-points, 6 steps): 19 min on 16 vCPUs (Intel Xeon).", "Together these used 13 vCPU-hours."]}}